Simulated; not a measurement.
{"formula": "Au5GeSb4", "space_group": "I4/mmm", "property": "Mössbauer parameters", "of": {"nucleus": "121Sb"}, "method": {"name": "r²SCAN", "program": "dft", "known_error": "In our tests its isomer shifts missed 16 measured ones by 0.5 mm/s on average, and its quadrupole couplings missed 83 measured ones of various elements, three of them Sb's, by 10% in the median."}, "notes": ["The parameters are for atoms at rest. Velocities are for the γ ray of 37.13 keV. The coupling is eQVzz, for the ground level's tabulated quadrupole moment Q of −543 mb (Stone, IAEA, INDC(NDS)-0833, 2021). A site's number counts its element's sites in the structure's order.", "The isomer shift is against InSb, from the density at the nucleus by a straight line that is fitted to the measured shifts of 16 sites. In our tests that line put InSb itself at +0.47 mm/s, and not at zero. How well it ranks similar crystals hasn't been tested.", "Spin–orbit coupling is left out, which can move the gradients at and beside Au and Sb. In our tests it moved some heavy elements' by next to nothing, and Bi's in Bi₂Se₃ by over half."], "caution": "Some of these results are doubtful; see the notes after them.", "values": {"sites": {"Sb1": {"isomer_shift_mm_per_s": -1.72, "quadrupole_coupling_mm_per_s": 0.67, "Vzz_1e21_V_per_m2": -1.53, "asymmetry": 0.06, "Vzz_axis": "along c (towards a neighbouring Au)"}, "Sb2": {"isomer_shift_mm_per_s": -2.02, "quadrupole_coupling_mm_per_s": -1.13, "Vzz_1e21_V_per_m2": 2.58, "asymmetry": 0.04, "Vzz_axis": "along c (towards a neighbouring Au)"}}, "mean_isomer_shift_mm_per_s": -1.87}, "structure": {"cell": {"a": 3.998, "c": 28.167}, "sites": [["Au", "2a", 0, 0, 0], ["Au", "4e", 0, 0, 0.1997], ["Au", "4e", 0, 0, 0.404], ["Ge", "2b", 0, 0, 0.5], ["Sb", "4e", 0, 0, 0.098], ["Sb", "4e", 0, 0, 0.3003]], "relaxed_in": "r²SCAN", "starting_structure": "a calculated one from the Alexandria database"}, "ground_state": {"method": "r²SCAN", "program": "dft", "energy_above_hull_meV_per_atom": 69, "magnetic_order": "none"}, "notes_on_the_results": {"notes": ["At Sb1, a coarser mesh of k-points changes the quadrupole coupling by 0.15 mm/s.", "At Sb2, a coarser mesh of k-points changes the quadrupole coupling by 0.17 mm/s.", "By Löwdin's projections, Sb1's valence shell holds 1.84 s and 3.41 p electrons, of which the p orbital along the axis of Vzz holds 1.14 electrons, and the two across it 1.13 each on average; Sb2's valence shell holds 1.85 s and 3.41 p electrons, of which the p orbital along the axis of Vzz holds 1.13 electrons, and the two across it 1.14 each on average. These counts move charge from anions to cations, so they compare only between sites with like neighbours, and to about 0.03 electron. In our tests an imbalance of under 0.2 electron followed the gradient poorly. In a few test crystals an s electron was worth about −19 mm/s of shift, and a p electron +1.", "The remaining notes are on the crystal's structure and ground state.", "The crystal's relaxation began in space group C2/m with 10 atoms in the primitive cell, and ended within 0.03 Å of the higher symmetry of space group I4/mmm."]}, "run_times": {"this_property": ["r²SCAN single point with electric field gradients, 2 runs (10 atoms): 25 s (968 k-points) and 44 s (1,875 k-points) on 16 vCPUs (AMD EPYC).", "r²SCAN single point (10 atoms, 405 k-points): 20 s on 16 vCPUs (AMD EPYC).", "Together these used 24 vCPU-minutes."]}}